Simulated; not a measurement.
{"formula": "RbC3O3N7", "space_group": "Pca2_1", "property": "effective masses", "method": {"name": "r²SCAN without spin–orbit coupling or phonons, as the bare bands' conductivity masses, averaged over each edge's carriers at 300 K", "program": "The DFT code and BoltzTraP2 26.3.1"}, "notes": ["A carrier's mass is the harmonic mean over directions.", "The distance to the next band is the least at one k-point, among the states within 0.1 eV of the edge.", "A density-of-states mass gives the effective density of states at 300 K, and can lie under the conductivity mass where a band isn't parabolic.", "Values are capped at 50 mₑ. A heavier mass is only rough, and the interpolation's noise can make it far too light.", "Coordinates of k are in the reciprocal axes of the conventional cell.", "The remaining notes are on the crystal's structure and ground state.", "The gap in r²SCAN is typically 20 to 30% too narrow, by our tests."], "caution": "Some of these results are doubtful; see the notes after them.", "structure": {"cell": {"a": 10.281, "b": 10.024, "c": 7.4}, "sites": [["Rb", "4a", 0.088, 0.1255, 0], ["C", "4a", 0.0268, 0.6152, 0], ["C", "4a", 0.1501, 0.6345, 0.9158], ["C", "4a", 0.2082, 0.7505, 0.8322], ["O", "4a", 0.1165, 0.2366, 0.3785], ["O", "4a", 0.1342, 0.4397, 0.0336], ["O", "4a", 0.1383, 0.2896, 0.6609], ["N", "4a", 0.0191, 0.4976, 0.0724], ["N", "4a", 0.0839, 0.2964, 0.5148], ["N", "4a", 0.1428, 0.8563, 0.7688], ["N", "4a", 0.1494, 0.8843, 0.2372], ["N", "4a", 0.1629, 0.7655, 0.3142], ["N", "4a", 0.2154, 0.5235, 0.9396], ["N", "4a", 0.2348, 0.9386, 0.7098]], "relaxed_in": "r²SCAN", "starting_structure": "a measured one from the Crystallography Open Database"}, "values": {"electron_mass_mₑ": 12, "electron_masses_by_direction_mₑ": {"along c": 6.8, "along a": 9.3, "along b": "over 50"}, "electron_density_of_states_mass_mₑ": 8.2, "effective_density_of_conduction_states_at_300_K_per_cm3": 5.9e+20, "conduction_bottom_at": "Γ", "distance_to_the_next_conduction_band_eV": 0.0, "hole_mass_mₑ": 11, "hole_masses_by_direction_mₑ": {"along c": 4.1, "along a": "over 50", "along b": "over 50"}, "hole_density_of_states_mass_mₑ": 9.9, "effective_density_of_valence_states_at_300_K_per_cm3": 7.8e+20, "valence_top_at": "zone-boundary point k = (0, 0.5, 0)", "distance_to_the_next_valence_band_eV": 0.0}, "ground_state": {"method": "r²SCAN", "program": "dft", "energy_above_hull_meV_per_atom": 703, "magnetic_order": "none"}, "notes_on_the_results": {"notes": ["Electrons, whose edge lies at Γ: 6.78 mₑ along c, 9.35 along a and 210 along b, with a harmonic mean of 11.6. Their density-of-states mass, with all bands and valleys, is 8.25 mₑ. At the edge's own wavevector, the next band lies 0.12 eV higher. Among the states within 0.1 eV of the edge, that vertical distance falls to zero.", "Holes, whose edge lies at the zone-boundary point k = (0, 0.5, 0): 4.07 mₑ along c, 55 along a and 160 along b, with a harmonic mean of 11.1. Their density-of-states mass, with all bands and valleys, is 9.89 mₑ. At the edge's own wavevector, the next band lies 0.04 eV lower. Among the states within 0.1 eV of the edge, that vertical distance falls to zero."], "on_the_method": {"known_error": "We have no test on bands as narrow as its electrons' and holes', whose masses depend strongly on the functional, and whose real carriers often hop as small polarons."}}, "run_times": {"this_property": ["r²SCAN single point with band energies, 6 runs (56 atoms, 3×3×3 k-mesh): from 16 s (bands at 2 k-points) to 3.8 min (bands at 320 k-points) on 16 vCPUs, summing to 13 min.", "BoltzTraP2, band interpolation and Boltzmann transport (56 atoms, 13 bands, 213 irreducible k-points): 3 s on 4 vCPUs (AMD EPYC).", "Together these used 3.6 vCPU-hours."]}}